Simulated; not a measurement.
{"formula": "Mn3CoPd12", "space_group": "P4/mmm", "property": "magnetocrystalline anisotropy and orbital moments", "method": {"name": "r²SCAN with spin–orbit coupling, in the projected form, by second variation, summed by tetrahedra", "program": "dft", "known_error": "On 20 ferromagnetic metals in our tests, given their measured structures and orders, it had the measured easy direction for 16 and the anisotropy constant within a factor of two for 10, but another order can reverse its sign. r²SCAN has no unique form for spins that can tilt. On 60 random magnets with small cells, in the DFT code but with smearing, older PAW data and coarser k-meshes, the spin–orbit part in its multicollinear form, which we trust less, differed from the projected form's by a median of 21%, and had the other sign for 6. In the projected form, second variation came within 10% of self-consistent runs for 56 of the 58 of those that had both."}, "notes": ["The anisotropy field is 2K/M, the magnetic hardness is √(K/μ₀M²), and the bound on the energy product is for a coercivity as large as that field.", "The anisotropy is for 0 K, and includes the dipolar energy. We haven't tested the orbital moments against measurements.", "An element's sites are numbered as they come in the structure.", "The remaining notes are on the crystal's structure and ground state.", "r²SCAN puts the magnetic metals Cr, Fe and Co too low in energy beside many of their compounds, so one that has been made can seem unstable, most of all where that element is among its competing phases.", "r²SCAN can give a metal moments that are too large, or that the real one lacks, and can choose the wrong order."], "values": {"anisotropy_constant_MJ_per_m3": 0.66, "anisotropy_energy_meV_per_magnetic_atom": 0.24, "easy_axis": "c", "direction_is_clear_of_the_k_point_error": true, "anisotropy_field_T": 1.8, "magnetic_hardness_parameter": 1.01, "bound_on_the_energy_product_kJ_per_m3": 162, "spin_magnetisation_T": 0.9, "orbital_moments_μB": {"spins along c": {"Mn1": 0.012, "Mn2": 0.013, "Co": 0.092, "Pd1": 0.02, "Pd2": 0.044, "Pd3": 0.022, "Pd4": 0.02, "Pd5": 0.028}, "spins along a": {"Mn1": 0.012, "Mn2": 0.013, "Co": 0.096, "Pd1": 0.022, "Pd2": 0.039, "Pd3": 0.025, "Pd4": 0.02, "Pd5": 0.026}}}, "structure": {"cell": {"a": 3.876, "c": 15.649}, "sites": [["Mn", "1a", 0, 0, 0], ["Mn", "2g", 0, 0, 0.2514], ["Co", "1b", 0, 0, 0.5], ["Pd", "1c", 0.5, 0.5, 0], ["Pd", "1d", 0.5, 0.5, 0.5], ["Pd", "2h", 0.5, 0.5, 0.2519], ["Pd", "4i", 0, 0.5, 0.126], ["Pd", "4i", 0, 0.5, 0.378]], "relaxed_in": "r²SCAN", "starting_structure": "a calculated one from the Alexandria database"}, "ground_state": {"method": "r²SCAN", "program": "dft", "energy_above_hull_meV_per_atom": 15, "magnetic_order": "ferromagnetic"}, "notes_on_the_results": {"notes": ["Spin–orbit coupling is added to the collinear state by second variation. In r²SCAN the spin moments within atomic spheres are Mn1 4.17, Mn2 4.17, Co 2.36, Pd1 0.27, Pd2 0.34, Pd3 0.29, Pd4 0.26, Pd5 0.31 μB. The magnetic atoms are taken to be those of Mn1, Mn2 and Co.", "The easy axis is c. Spins at right angles to it, along a, cost 0.242 meV per magnetic atom more, so K = 0.66 MJ/m³, to within about 0.05 from the k-points and how they are summed.", "In meV per magnetic atom, the energy along a less that along c is made of +0.212 from spin–orbit coupling in second variation with smearing, +0.036 from removing the smearing and −0.005 from the dipolar fields between the atoms (without a sample's shape). Half the change in each element's spin–orbit energy is Mn +0.006, Co −0.015, Pd +0.216. That splits what two elements cause together equally between them, and would add up to the first part if second order were exact.", "Orbital moments are means over a site's atoms, projected on orthogonalised (Löwdin) atomic orbitals, in second variation, and positive where parallel to the atom's spin.", "The dipolar part is summed over the spin density of the run without spin–orbit coupling. It leaves out each atom's field on itself, taking an atom to be all the points that lie nearest to it.", "In its projected form, r²SCAN sees the spin density only along the direction that is being tested, so a tilt of the spins away from that direction has no exchange field.", "The finest k-mesh has 1,600 points. The directions' energies are summed on it by tetrahedra, which have no smearing but converge more slowly with the k-mesh. The density, the spin and orbital moments and the elements' shares have a Gaussian smearing of 0.1 eV. The PAW data and the cutoff, of 561 eV, are the defaults of the DFT code."]}, "run_times": {"this_property": ["r²SCAN single point (16 atoms, 200 k-points, spin-polarised): 38 s on 8 vCPUs (Intel Xeon).", "NumPy and SciPy, dipolar sum over the spin density: 7 s on 8 vCPUs (Intel Xeon).", "r²SCAN single point with force-theorem magnetic anisotropy, continued from the converged state (16 atoms, 200 k-points, 1,600-point k-mesh for the non-self-consistent bands, spin-polarised): 4.8 min on 8 vCPUs (Intel Xeon).", "Together these used 44 vCPU-minutes."]}}